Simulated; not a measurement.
{"formula": "Y4CTe2Se", "space_group": "P2/m", "property": "electric field gradients and quadrupole couplings", "method": {"name": "r²SCAN", "program": "dft", "known_error": "In our tests on 74 crystals, 83 quadrupole couplings of various elements lay typically 10% from the measured ones, and within 25% four times in five, though small ones can be far off."}, "notes": ["The gradients are for atoms at rest. Vzz is the tensor's principal value of largest size. A site's number counts its element's sites in the structure's order.", "Spin–orbit coupling is left out, which can move the gradients at and beside Te. In our tests it moved some heavy elements' by next to nothing, and Bi's in Bi₂Se₃ by over half."], "caution": "Some of these results are doubtful; see the notes after them.", "values": {"sites": {"Y1": {"Vzz_1e21_V_per_m2": -3.97, "asymmetry": 0.72}, "Y2": {"Vzz_1e21_V_per_m2": 3.04, "asymmetry": 0.36}, "C": {"Vzz_1e21_V_per_m2": -0.45, "asymmetry": 0.05, "Vzz_axis": "towards a neighbouring Y"}, "Te1": {"Vzz_1e21_V_per_m2": 8.85, "asymmetry": 0.63}, "Te2": {"Vzz_1e21_V_per_m2": -8.89, "asymmetry": 0.93}, "Se": {"Vzz_1e21_V_per_m2": -3.13, "asymmetry": 0.86}}}, "structure": {"cell": {"a": 7.086, "b": 4.004, "c": 7.328, "beta": 108.3}, "sites": [["Y", "2m", 0.2282, 0, 0.7975], ["Y", "2n", 0.204, 0.5, 0.1954], ["C", "1a", 0, 0, 0], ["Te", "1f", 0, 0.5, 0.5], ["Te", "1g", 0.5, 0, 0.5], ["Se", "1e", 0.5, 0.5, 0]], "relaxed_in": "r²SCAN", "starting_structure": "a calculated one from the Alexandria database"}, "ground_state": {"method": "r²SCAN", "program": "dft", "energy_above_hull_meV_per_atom": 14, "magnetic_order": "none"}, "notes_on_the_results": {"notes": ["By Löwdin's projections, C's p orbital along the axis of Vzz holds 1.18 electrons, and the two across it 1.16 each on average. These counts move charge from anions to cations, so they compare only between sites with like neighbours, and to about 0.03 electron. In our tests an imbalance of under 0.2 electron followed the gradient poorly.", "At Y1, Y2, Te1, Te2 and Se, a coarser mesh of k-points may change the gradient by up to a quarter, or by 0.04 × 10²¹ V/m² where it is small.", "Where the asymmetry is near 1, Vzz's sign and axis say little."]}, "run_times": {"this_property": ["r²SCAN single point with electric field gradients, 2 runs (8 atoms): 15 s (972 k-points) and 33 s (1,936 k-points) on 16 vCPUs (AMD EPYC).", "r²SCAN single point (8 atoms, 420 k-points): 13 s on 16 vCPUs (AMD EPYC).", "Together these used 16 vCPU-minutes."]}}